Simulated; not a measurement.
{"formula": "Cs3Sc2PuS6", "space_group": "C2/m", "property": "relaxed structure and formation energy", "method": {"name": "r²SCAN+rVV10", "program": "dft", "known_error": "On compounds of Pa to Cm in our tests, with or without rVV10, it missed over 50 measured formation enthalpies by 0.07 to 0.08 eV per atom and 147 volumes by 2.2% on average."}, "notes": ["A learned potential took the relaxation's first steps, and DFT finished it. No distortion of lower symmetry was looked for, except any that an order of spins or orbitals brings, so the crystal may be unstable against one.", "The values with spin–orbit coupling rest on a further run, with no atom moved and the spins started along c. All the others leave it out. With Pa to Cm we haven't tested the coupling's effect on the formation energy against measurement, and it can differ much between functionals and between programs.", "The hull is built from a list of measured and predicted phases of these elements, in the same method. Most of those were relaxed by a learned potential and then loosely by DFT, which in a few left the potential's cell as it was.", "In our tests the cohesive energies of 22 transition metals missed by 0.4 eV per atom on average, and a compound carries its elements' errors in proportion.", "In our tests the cohesive energies of Th to Cm missed by up to 1 eV per atom.", "The density takes Pu's mass number as 244.", "A label such as Cs1 counts that element's sites, in the structure's order.", "The formation energy is relative to bcc Cs, hcp Sc (ferromagnetic in r²SCAN+rVV10, unlike the real metal; the moments lower that metal by about 40 meV per Sc atom), distorted δ-Pu (not its usual form, antiferromagnetic in r²SCAN+rVV10, unlike the real metal) and orthorhombic S₈.", "Our list of phases has no other structure of this formula, so none was compared.", "A partly filled 5f shell has several states in r²SCAN, and a calculation can end in one that is up to 0.1 eV per atom above the lowest, with another gap and another ranking of the magnetic orders.", "The moments on plutonium are the spins alone, without the orbital moment, which opposes the spin and is usually as large or larger. The real moments on plutonium, and their order, may be quite different, or they may vanish. With five 5f electrons plutonium's real moment is about 1 μB at most, and with six it is zero, so a larger spin here doesn't mean a larger real moment.", "Plutonium has no stable isotope, so this crystal is radioactive.", "With spin–orbit coupling a gap in r²SCAN+rVV10 is usually too narrow, so it needn't be nearer the real one than the gap without.", "r²SCAN+rVV10 can choose the wrong magnetic order, or give one to a crystal that really has none."], "caution": "Some of these results are doubtful; see the notes after them.", "structure": {"cell": {"a": 6.863, "b": 11.886, "c": 8.275, "beta": 106.03}, "sites": [["Cs", "2a", 0, 0, 0], ["Cs", "4g", 0, 0.3356, 0], ["Sc", "4h", 0, 0.1668, 0.5], ["Pu", "2d", 0, 0.5, 0.5], ["S", "4i", 0.208, 0, 0.6763], ["S", "8j", 0.2348, 0.3246, 0.6777]], "relaxed_in": "r²SCAN+rVV10", "before_relaxation": {"source": "a calculated one from the Alexandria database", "space_group": "C2/m", "cell": {"a": 6.931, "b": 12.002, "c": 8.306, "beta": 106.15}, "sites": [["Cs", "2a", 0, 0, 0], ["Cs", "4g", 0, 0.3343, 0], ["Sc", "4h", 0, 0.1667, 0.5], ["Pu", "2d", 0, 0.5, 0.5], ["S", "4i", 0.2103, 0, 0.6749], ["S", "8j", 0.2325, 0.326, 0.6754]]}}, "values": {"formation_energy_eV_per_atom": -1.982, "energy_above_hull_meV_per_atom": 12, "cohesive_energy_eV_per_atom": 4.73, "band_gap_eV": 0.86, "gap_is_direct": true, "least_direct_gap_eV": 0.86, "density_g_per_cm3": 4.74, "volume_Å3_per_atom": 27.03, "magnetic_order": "antiferromagnetic", "kind_of_order_is_decided_in_this_method": false, "net_moment_μB_per_formula_unit": 0.0, "formation_energy_with_spin_orbit_eV_per_atom": -1.977, "band_gap_with_spin_orbit_eV": 0.6, "dimensions_of_bonding": 3, "is_polar": false, "nearest_neighbours_Å": {"Sc–S": 2.64, "Pu–S": 2.79, "Cs–S": 3.37}, "neighbours": {"Cs1": "6 S (2 at 3.37 and 4 at 3.48 Å)", "Cs2": "6 S (2 at 3.37, 2 at 3.47 and 2 at 3.48 Å)", "Sc": "6 S at 2.64 Å [ScS₆ octahedron, angles 82 to 94°]", "Pu": "6 S at 2.79 Å [PuS₆ octahedron, angles 83 to 97°]", "S1": "2 Sc at 2.64 Å, 1 Pu at 2.79 Å and 3 Cs (1 at 3.37 and 2 at 3.47 Å)", "S2": "2 Sc at 2.64 Å, 1 Pu at 2.79 Å and 3 Cs (1 at 3.37 and 2 at 3.48 Å)"}, "shortest_distances_of_other_pairs_Å": {"Cs–Cs": 3.91, "Sc–Pu": 3.96, "Sc–Sc": 3.96}, "lowest_mixture_of_other_formulas": [{"formula": "CsScS2", "space_group": "P6_3/mmc", "share_of_atoms": 0.667, "formation_energy_eV_per_atom": -2.014, "structure_is_by_analogy": true}, {"formula": "CsPuS2", "space_group": "R-3m", "share_of_atoms": 0.333, "formation_energy_eV_per_atom": -1.953, "structure_is_by_analogy": true}], "energy_above_that_mixture_meV_per_atom": 12}, "notes_on_the_results": {"notes": ["Through its 6 S, Sc shares edges with 3 Sc and 3 Pu. Through its 6 S, Pu shares edges with 6 Sc. That count leaves out Cs.", "The magnetic order is undecided, since the lowest states are too close to rank with confidence.", "The gap depends on the order: in r²SCAN+rVV10 and on the same k-points, another state, with a net moment of 5.0 μB per formula unit, has a gap that is 0.08 eV narrower.", "In its magnetic order, a distortion strains the crystal by up to 0.2%, which is averaged out in the structure that is given.", "Its gap is called direct or indirect in the zone of the magnetic cell, which is twice as large as the crystal's primitive cell and folds its bands. r²SCAN puts the filled 5f levels of plutonium too high and the empty ones too low, so the real gap may be much wider than r²SCAN's."]}, "run_times": {"relaxation_and_ground_state": ["The learned potential PET-OMat, first guess at the structure, which DFT may not use (12 atoms): 9 s on 4 vCPUs (Intel Xeon).", "r²SCAN+rVV10 single point, 4 runs (12 atoms, spin-polarised): from 25 s (45 k-points, light settings) to 55 s (30 k-points) on 4 vCPUs (AMD EPYC), summing to 2.2 min.", "r²SCAN+rVV10 single point, 11 runs (spin-polarised): from 14 s (12 atoms, 48 k-points, light settings) to 6.2 min (24 atoms, 72 k-points) on 16 vCPUs (Intel Xeon), summing to 13 min.", "r²SCAN+rVV10 relaxation, 2 runs (spin-polarised): 1.8 min (12 atoms, 63 k-points, 5 steps) and 5.4 min (24 atoms, 36 k-points, 4 steps) on 16 vCPUs (Intel Xeon).", "r²SCAN+rVV10 single point with band energies, 3 runs (24 atoms, spin-polarised): from 65 s (24 k-points, bands at 11 k-points) to 9.8 min (72 k-points, bands at 100 k-points) on 16 vCPUs (Intel Xeon), summing to 17 min.", "r²SCAN+rVV10+SOC single point with band energies, 2 runs (24 atoms, 24 k-points): 30 min (bands at 11 k-points) and 88 min (with a search for the band edges over many further k-points) on 16 vCPUs (Intel Xeon).", "Together these used 41 vCPU-hours."]}}